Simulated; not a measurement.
{"formula": "ScRuZn4", "space_group": "F-43m", "property": "orbital make-up of the electronic states", "method": {"name": "r²SCAN, with Löwdin's projections of the states", "program": "our DFT code", "known_error": "In our tests on 61 crystals, our DFT code and VASP agreed within 0.05 eV on a centre and 1 point on a share nine times in ten, but another choice of orbitals often changes a share by 10 to 60% of itself, and typically moves a centre by 0.1 eV, or by 0.3 for an early metal's d and 0.7 for a metal's p."}, "notes": ["Our DFT code projects the states on free atoms' orbitals, made orthogonal by Löwdin's method, and our own script averages over energy, so counts and shares are approximate.", "A shell's centre is the mean energy of the middle 80% of its filled states, over all its element's atoms, and its marks are the means around their 10% and 90% points. Its count includes its share of the bonds, so a formally empty shell has one too.", "In our tests against measurement (in arXiv:1505.05245 and arXiv:2007.11150), r²SCAN put the d states of Zn and Cd 1.6 to 3.2 eV too high.", "Energies are from the Fermi level, and states are counted down to −12 eV, or −17 for Sc 3d and Zn 3d. A shell may have gaps between its marks, so its centre is a mean and needn't be a level. Weight in a distant band can pull a mark far out, and the centre too.", "Densities of states are of both spins, and are converged to about 5%, except beside narrow peaks and in dips. Those at the Fermi level are averaged over about 0.1 eV, so beside a steep edge they take in its tail.", "The d shell of Sc is wide enough to take in part of the neighbours' states, so its weight in the filled states and at the Fermi level can be too high."], "caution": "Some of these results are doubtful; see the notes after them.", "structure": {"cell": {"a": 7.004}, "sites": [["Sc", "4a", 0, 0, 0], ["Ru", "4c", 0.25, 0.25, 0.25], ["Zn", "16e", 0.624, 0.624, 0.624]], "relaxed_in": "r²SCAN", "starting_structure": "a calculated one from the Alexandria database"}, "values": {"filled_shells": {"Sc 3d": {"electrons_per_atom": 2.2, "centre_eV": -1.5, "lower_mark_eV": -5.8, "upper_mark_eV": -0.2}, "Ru 4d": {"electrons_per_atom": 7.8, "centre_eV": -1.36, "lower_mark_eV": -3.3, "upper_mark_eV": -0.4}, "Zn 3d": {"electrons_per_atom": 9.9, "centre_eV": -7.31, "lower_mark_eV": -8.1, "upper_mark_eV": -6.7}}, "states_at_the_fermi_level_per_eV_per_atom": 0.6, "mean_states_per_eV_per_atom_in_ranges_from_the_fermi_level": {"−1.5 to 0 eV": 0.9, "−0.3 to 0 eV": 0.72, "0 to 0.3 eV": 0.36, "0 to 1.5 eV": 0.11}, "shares_at_the_fermi_level_percent": {"Ru 4d": 39, "Sc 3d": 12, "Zn 3d": 2, "the rest": 47}, "states_at_the_fermi_level_per_eV_per_atom_of_its_element": {"Sc 3d": 0.43, "Ru 4d": 1.4, "Zn 3d": 0.017}}, "ground_state": {"method": "r²SCAN", "program": "our DFT code", "energy_above_hull_meV_per_atom": 0, "magnetic_order": "none"}, "notes_on_the_results": {"notes": ["Within 1.5 eV of the Fermi level the density of states, per eV and atom and averaged over about 0.1 eV, is highest (1.20) at −0.70 eV. It stays above half of that from −1.88 to −0.03 eV, which reaches beyond those 1.5 eV. Unaveraged, it is under 0.002, as in a gap or a very light band, from about +0.89 to +1.54 eV.", "The rest of the states lies in shells that aren't named, such as most elements' outer s, or in no orbital, as between the atoms. At the Fermi level it is so large that the named shells are a poor description. Most metals' empty p shells aren't projected on, so their neighbours' counts and shares take in part of that weight."]}, "run_times": {"this_property": ["Our DFT code, r²SCAN single point with density of states (6 atoms, 9×9×9 k-mesh, 16×16×16 k-mesh for the density of states): 21 s on 4 vCPUs (AMD EPYC)."]}}